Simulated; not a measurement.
{"formula": "Bi4Ti3O12", "space_group": "I4/mmm", "property": "surface energy and band edges", "of": {"face": "(1 0 1)", "termination": "half a plane of O, with Bi at 0.25 Å beneath it as cut"}, "method": {"name": "r²SCAN on a slab", "program": "dft"}, "notes": ["The cut leaves half of one plane on each side, and a face that ends in a whole plane can have very different values.", "The slab is bare and stoichiometric. A learned potential (PET-OMat) chose its cut and starting positions, from which r²SCAN relaxed it, with its middle held.", "The values leave out spin–orbit coupling.", "The remaining notes are on the crystal's structure and ground state.", "The gap in r²SCAN is typically 20 to 30% too narrow, by our tests.", "With spin–orbit coupling a gap in r²SCAN is usually too narrow, so it needn't be nearer the real one than the gap without."], "caution": "Some of these results are doubtful; see the notes after them.", "values": {"surface_energy_J_per_m2": null, "ionisation_energy_eV": null, "electron_affinity_eV": null}, "structure": {"cell": {"a": 3.811, "c": 32.764}, "sites": [["Bi", "4e", 0, 0, 0.2886], ["Bi", "4e", 0, 0, 0.4332], ["Ti", "2a", 0, 0, 0], ["Ti", "4e", 0, 0, 0.128], ["O", "4c", 0, 0.5, 0], ["O", "4d", 0, 0.5, 0.25], ["O", "4e", 0, 0, 0.0598], ["O", "4e", 0, 0, 0.1822], ["O", "8g", 0, 0.5, 0.1156]], "relaxed_in": "r²SCAN", "starting_structure": "a calculated one from the Materials Project", "slab": {"atoms": 190, "thickness_A": 18.9, "surface_cell": {"a": 7.62, "b": 16.6, "gamma": 96.6}}}, "ground_state": {"method": "r²SCAN", "program": "dft", "energy_above_hull_meV_per_atom": 58, "magnetic_order": "none"}, "notes_on_the_results": {"notes": ["More than 3.5 Å below the face, neighbouring atoms move 0.6 Å against each other as the slab relaxes, so it may no longer be a piece of this crystal. So its figures are unreliable, and none is given as a value.", "The cut breaks 12.7 Bi–O (2.29 to 2.70 Å) and 4.8 Ti–O (1.91 to 1.95 Å) bonds per nm², besides 12.7 Bi–O (2.86 to 2.90 Å) contacts, for the two new faces together.", "The remaining notes are on the crystal's structure and ground state.", "The crystal lies 58 meV per atom above another structure of this formula, one from the Materials Project in space group Pc."], "on_the_method": {"known_error": "None applies, since it gives no value."}}, "run_times": {"this_property": ["The learned potential PET-OMat, first guess at the structure, which DFT may not use (19 atoms): 10 s on 4 vCPUs (AMD EPYC).", "The learned potential PET-OMat, screening and relaxations of candidate slabs, 4 runs: from 3.1 min (at most 128 atoms, 1 face) to 14 min (at most 128 atoms, 12 faces) on 16 vCPUs (AMD EPYC), summing to 25 min.", "r²SCAN relaxation in a fixed cell, 6 runs (cell with vacuum): from 70 s (114 atoms, 3 k-points, 8 steps) to 7.7 min (114 atoms, 12 k-points, 10 steps) on 16 vCPUs (AMD EPYC), summing to 25 min.", "r²SCAN single point, 16 runs: from 21 s (38 atoms, 42 k-points) to 13 min (114 atoms, 45 k-points, cell with vacuum) on 16 vCPUs (AMD EPYC), summing to 55 min.", "r²SCAN single point, 3 runs (19 atoms): from 19 s (54 k-points) to 44 s (192 k-points) on 4 vCPUs (AMD EPYC), summing to 93 s.", "r²SCAN single point with band energies, 3 runs (cell with vacuum): from 4.0 min (114 atoms, 16 k-points, bands at 14 k-points) to 9.8 min (190 atoms, 6 k-points, bands at 17 k-points) on 16 vCPUs (AMD EPYC), summing to 18 min.", "r²SCAN single point with band energies (19 atoms, 49 k-points, bands at 1 k-point): 8 s on 4 vCPUs (AMD EPYC).", "HSE06 single point with band energies (19 atoms, 49 k-points, bands at 5 k-points): 23 s on 16 vCPUs (Intel Xeon 6975P-C).", "Together these used 33 vCPU-hours.", "These runs were for 4 cuts of its faces together."]}}